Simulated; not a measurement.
{"formula": "La2NiIr3Ge4", "space_group": "P-4m2", "property": "Mössbauer parameters", "of": {"nucleus": "193Ir"}, "method": {"name": "r²SCAN", "program": "dft", "known_error": "These runs use the DFT code's usual PAW data, as the ground state did."}, "notes": ["The hyperfine field rests on the calculated magnetic order, leaves out its orbital and dipolar parts, which can be as large, and isn't given as a value. It has hardly been tested at this nucleus, and may be several times off.", "Spin–orbit coupling is left out, which can move the gradients at and beside Ir. In our tests it moved some heavy elements' by next to nothing, and Bi's in Bi₂Se₃ by over half.", "The gradients are those of the magnetic state, whose order, uneven filling of the orbitals or slight distortion can give a site a gradient or an asymmetry that the structure's symmetry forbids.", "Where the asymmetry is near 1, the signs and Vzz's axis say little."], "caution": "Some of these results are doubtful; see the notes after them.", "structure": {"cell": {"a": 4.29, "c": 10.066}, "sites": [["La", "2g", 0, 0.5, 0.2534], ["Ni", "1a", 0, 0, 0], ["Ir", "1b", 0.5, 0.5, 0], ["Ir", "2g", 0, 0.5, 0.6277], ["Ge", "1c", 0.5, 0.5, 0.5], ["Ge", "1d", 0, 0, 0.5], ["Ge", "2g", 0, 0.5, 0.8737]], "relaxed_in": "r²SCAN", "starting_structure": "a calculated one from the Alexandria database"}, "values": {"sites": {"Ir1": {"isomer_shift_mm_per_s": 0.08, "quadrupole_splitting_mm_per_s": -0.14, "contact_hyperfine_field_T": null}, "Ir2": {"isomer_shift_mm_per_s": 0.75, "quadrupole_splitting_mm_per_s": 0.67, "Vzz_1e21_V_per_m2": 3.74, "asymmetry": 1.0, "contact_hyperfine_field_T": null}}, "mean_isomer_shift_mm_per_s": 0.53}, "ground_state": {"method": "r²SCAN", "program": "dft", "energy_above_hull_meV_per_atom": 52, "magnetic_order": "antiferromagnetic", "kind_of_order_is_decided_in_this_method": false}, "notes_on_the_results": {"notes": ["The parameters are for atoms at rest. Velocities are for the γ ray of 73 keV. The splitting has the sign of eQVzz, for the ground level's tabulated quadrupole moment Q of +751 mb (Stone, IAEA, INDC(NDS)-0833, 2021). A site's number counts its element's sites in the structure's order.", "At Ir1, a coarser mesh of k-points changes the quadrupole splitting by 0.04 mm/s.", "So its gradient, in 10²¹ V/m², isn't given as a value: Vzz = −0.91 along c and η = 0.", "At Ir1 the calculation gives a contact hyperfine field of size 44.9 T.", "At Ir2, a coarser mesh of k-points changes the quadrupole splitting by 0.04 mm/s.", "At Ir2 the asymmetry is so near 1 that the quadrupole splitting and Vzz have no sign.", "At Ir2 the calculation gives a contact hyperfine field of size 1.2 T.", "By Löwdin's projections in the DFT code, Ir1's d orbitals hold 8.10 electrons, and dxy + dx²−y² − (dxz + dyz)/2 − dz² is −0.18, with z along the axis of Vzz; Ir2's d orbitals hold 8.10 electrons, and dxy + dx²−y² − (dxz + dyz)/2 − dz² is +0.03, with z along the axis of Vzz. These counts move charge from anions to cations, so they compare only between sites with like neighbours, and to about 0.03 electron. A positive imbalance makes Vzz more positive, but uneven p orbitals, which aren't counted, often outweigh it.", "The isomer shift is against Ir metal, from the density at the nucleus by a straight line that is fitted to the measured shifts of 7 sites. So few sites make the known error itself unsure, and five of them are complex ions, which we calculated in salts of our own choice.", "The remaining notes are on the crystal's structure and ground state.", "The magnetic order is undecided, since the lowest states are too close to rank with confidence. DFT often gives a metal weak moments that the real one lacks, so this one's may not be real."]}, "run_times": {"this_property": ["r²SCAN single point with electric field gradients (20 atoms, 484 k-points, spin-polarised): 1.9 min on 16 vCPUs (Intel Xeon).", "r²SCAN single point with electric field gradients on a coarser k-mesh as a check (20 atoms, 256 k-points, spin-polarised): 6.0 min on 4 vCPUs (Intel Xeon).", "r²SCAN single point (20 atoms, 256 k-points, spin-polarised): 71 s on 16 vCPUs (AMD EPYC).", "Together these used 73 vCPU-minutes."]}}